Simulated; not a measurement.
{"formula": "Cd3(BO3)2", "space_group": "Pnnm", "property": "surface energy and band edges", "of": {"face": "(0 1 0)", "termination": "O, with B at 0.36 Å, 2 O at 0.61 Å and 3 Cd at 1.92 Å beneath it as cut"}, "method": {"name": "r²SCAN on a slab, with HSE06 for the band edges that are marked so", "program": "dft", "known_error": "In our tests on ten faces, ionisation energies were on average 0.4 eV off in HSE06 and 0.8 in r²SCAN, and up to 1.1 and 1.7 too low (MgO), and seven faces' affinities 0.3 and 0.4 eV off on average, and up to 0.9 and 1.2; the surface energy is untested."}, "notes": ["The band edges are the crystal's own, and leave out the face's states in the gap.", "The cut isn't flat, but goes round some atoms.", "The cut breaks 18.5 Cd–O (2.34 to 2.36 Å) bonds per nm², for the two new faces together.", "The slab is bare and stoichiometric. A learned potential (PET-OMat) chose its cut and starting positions, from which r²SCAN relaxed it, with its middle held. A reconstruction may have been missed.", "The remaining notes are on the crystal's structure and ground state.", "The gap of an oxide of Zn, Cd, In or tetravalent Sn in r²SCAN is often half the real one."], "caution": "Some of these results are doubtful; see the notes after them.", "values": {"surface_energy_J_per_m2": 1.23, "ionisation_energy_eV": 7.98, "electron_affinity_eV": 5.87, "ionisation_energy_hse06_eV": 8.79, "electron_affinity_hse06_eV": 5.56, "gap_at_face_eV": 0.39, "filled_surface_states_above_valence_top_eV": 1.55, "empty_surface_states_below_conduction_bottom_eV": 0.16, "tensile_surface_stress_averaged_over_directions_N_per_m": -0.3, "outer_atoms_move_out_from_slab_middle_A": {"O": -0.15}}, "structure": {"cell": {"a": 4.789, "b": 5.994, "c": 9.033}, "sites": [["Cd", "2a", 0, 0, 0], ["Cd", "4f", 0, 0.5, 0.1886], ["B", "4g", 0.4655, 0.2594, 0], ["O", "4g", 0.2576, 0.6803, 0], ["O", "8h", 0.1793, 0.7179, 0.3692]], "relaxed_in": "r²SCAN", "starting_structure": "a measured one from the Crystallography Open Database", "slab": {"atoms": 66, "thickness_A": 18.0, "surface_cell": {"a": 4.79, "b": 9.03, "gamma": 90.0}}}, "ground_state": {"method": "r²SCAN", "program": "dft", "energy_above_hull_meV_per_atom": 0, "magnetic_order": "none"}, "notes_on_the_results": {"notes": ["The surface stress isn't converged with thickness: a thinner slab gives -0.6 N/m."]}, "run_times": {"this_property": ["The learned potential PET-OMat, first guess at the structure, which DFT may not use (22 atoms): 13 s on 4 vCPUs (AMD EPYC).", "The learned potential PET-OMat, screening and relaxations of candidate slabs, 3 runs (at most 128 atoms): from 86 s (1 face) to 10 min (13 faces) on 16 vCPUs (AMD EPYC), summing to 17 min.", "r²SCAN relaxation in a fixed cell, 6 runs (cell with vacuum): from 20 s (44 atoms, 12 k-points, 6 steps) to 58 s (110 atoms, 8 k-points, 5 steps) on 16 vCPUs (AMD EPYC), summing to 3.5 min.", "r²SCAN single point, 7 runs (cell with vacuum): from 12 s (44 atoms, 20 k-points) to 55 s (110 atoms, 10 k-points) on 16 vCPUs, summing to 3.3 min.", "r²SCAN single point, 5 runs: from 15 s (22 atoms, 50 k-points) to 81 s (44 atoms, 8 k-points, cell with vacuum) on 4 vCPUs (Intel Xeon), summing to 3.3 min.", "r²SCAN single point with band energies, 3 runs (cell with vacuum): from 47 s (66 atoms, 20 k-points, bands at 28 k-points) to 78 s (110 atoms, 10 k-points, bands at 18 k-points) on 16 vCPUs (AMD EPYC), summing to 3.2 min.", "r²SCAN single point with band energies, 2 runs (22 atoms, bands at 1 k-point): 10 s (32 k-points) and 15 s (54 k-points) on 4 vCPUs.", "HSE06 single point, 4 runs: from 21 s (22 atoms, 54 k-points) to 99 s (44 atoms, 8 k-points, cell with vacuum) on 16 vCPUs, summing to 4.6 min.", "Together these used 8.7 vCPU-hours.", "These runs were for 3 cuts of its faces together."]}}